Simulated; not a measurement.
{"formula": "Fe2Ni", "space_group": "C2/m", "property": "relaxed structure and formation energy", "method": {"name": "r²SCAN", "program": "dft", "known_error": "On magnetic metals in our tests, it missed measured formation enthalpies by 0.08 eV per atom and volumes by 2% on average. Its competing phases and elements may have used any of our builds. Put on one zero, their energies agreed within 0.13 meV per atom in nine of ten, but about one magnetic run in fifty ended in another state."}, "notes": ["A learned potential took the relaxation's first steps, and DFT finished it. No distortion of lower symmetry was looked for, except any that an order of spins or orbitals brings, so the crystal may be unstable against one.", "The hull is built from a list of measured and predicted phases of these elements, in the same method. Most of those were relaxed by a learned potential and then loosely by DFT, which in a few left the potential's cell as it was.", "In our tests the cohesive energies of 22 transition metals missed by 0.4 eV per atom on average, and a compound carries its elements' errors in proportion.", "The states at the Fermi level are averaged over about 0.1 eV.", "A label such as Fe1 counts that element's sites, in the structure's order.", "The formation energy is relative to ferromagnetic bcc Fe and ferromagnetic fcc Ni.", "r²SCAN puts the magnetic metals Cr, Fe and Co too low in energy beside many of their compounds, so one that has been made can seem unstable, most of all where that element is among its competing phases. In our tests, the formation energies of CoSb, Co₂P, Zr₂Co, HfCo₂, FeGe, FeSi and Cr₃Si lay about 0.1 to 0.2 eV per atom above measured ones, but those of Pt's alloys with Cr or Fe (CrPt₃, FePt, FePt₃ and Fe₃Pt) lay about as far below.", "r²SCAN can give a metal moments that are too large, or that the real one lacks, and can choose the wrong order."], "caution": "Some of these results are doubtful; see the notes after them.", "values": {"formation_energy_eV_per_atom": -0.041, "energy_above_hull_meV_per_atom": 38, "cohesive_energy_eV_per_atom": 4.7, "band_gap_eV": 0.0, "states_at_fermi_level_per_eV_per_atom": 0.59, "unenhanced_sommerfeld_coefficient_mJ_per_K2_per_mol_of_atoms": 1.39, "density_g_per_cm3": 8.21, "volume_Å3_per_atom": 11.48, "magnetic_order": "ferromagnetic", "kind_of_order_is_decided_in_this_method": true, "net_moment_μB_per_formula_unit": 6.38, "dimensions_of_bonding": 3, "is_polar": false, "nearest_neighbours_Å": {"Fe–Ni": 2.44, "Fe–Fe": 2.45}, "neighbours": {"Fe1": "5 Ni (4 at 2.44 and 1 at 2.76 Å) and 7 Fe at 2.45 to 2.81 Å", "Fe2": "8 Fe at 2.45 to 2.76 Å and 4 Ni (2 at 2.46, 1 at 2.80 and 1 at 2.81 Å)", "Ni": "9 Fe at 2.44 to 2.81 Å and 3 Ni (2 at 2.54 and 1 at 2.66 Å)"}, "lowest_mixture_of_other_formulas": [{"formula": "FeNi", "space_group": "P4/mmm", "share_of_atoms": 0.571, "formation_energy_eV_per_atom": -0.105, "structure_is_from": "the Materials Project"}, {"formula": "Fe8Ni", "space_group": "I4/mmm", "share_of_atoms": 0.429, "formation_energy_eV_per_atom": -0.044, "structure_is_from": "Alexandria"}], "energy_above_that_mixture_meV_per_atom": 38}, "structure": {"cell": {"a": 8.674, "b": 2.992, "c": 5.607, "beta": 108.73}, "sites": [["Fe", "4i", 0.0029, 0, 0.2524], ["Fe", "4i", 0.3318, 0, 0.9131], ["Ni", "4i", 0.3383, 0, 0.4151]], "relaxed_in": "r²SCAN", "before_relaxation": {"source": "a calculated one from the Alexandria database", "space_group": "C2/m", "cell": {"a": 9.338, "b": 2.501, "c": 6.229, "beta": 107.52}, "sites": [["Fe", "4i", 0.0246, 0, 0.3125], ["Fe", "4i", 0.3617, 0, 0.9718], ["Ni", "4i", 0.3017, 0, 0.3623]]}}, "notes_on_the_results": {"notes": ["The crystal's relaxation moved far from the starting structure.", "Another structure of this formula, one from Alexandria in space group Cmcm, lies 1 meV per atom below the crystal, which counts as a tie, and has nearly the same volume."]}, "run_times": {"relaxation_and_ground_state": ["The learned potential PET-OMat, first guess at the structure, which DFT may not use (6 atoms): 8 s on 4 vCPUs (Intel Xeon).", "r²SCAN single point, 13 runs (6 atoms): from 12 s (120 k-points, spin-polarised) to 37 s (480 k-points, spin-polarised, light settings) on 4 vCPUs (Intel Xeon), summing to 5.3 min.", "r²SCAN single point, 23 runs (spin-polarised): from 8 s (12 atoms, 288 k-points, light settings) to 27 s (12 atoms, 756 k-points) on 16 vCPUs (Intel Xeon), summing to 5.5 min.", "r²SCAN relaxation, 6 runs (spin-polarised): from 25 s (6 atoms, 576 k-points, 6 steps) to 2.0 min (6 atoms, 576 k-points, 9 steps) on 16 vCPUs (Intel Xeon), summing to 4.9 min.", "r²SCAN single point with band energies, 2 runs (6 atoms, 1,280 k-points, spin-polarised): 28 s (bands at 437 k-points) and 30 s (bands at 436 k-points) on 16 vCPUs (Intel Xeon).", "Together these used 3.4 vCPU-hours."]}}